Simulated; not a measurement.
{"formula": "Mg4HgS5", "space_group": "R3m", "property": "point defect", "of": {"defect": "Hg on Mg's site", "site": ["Mg", "3a", 0, 0, 0.3988]}, "method": {"name": "DD-RSH-CAM supercell at one k-point, with the atoms held where r²SCAN left them after a search in PBEsol, and corrected for its size", "program": "VASP 6.6.1, with our DFT code for the band gap and the permittivities, and pydefect 0.10.1 for the correction"}, "notes": ["An electron that might trap itself beside it wasn't sought. Only the nearest neighbours are listed, so longer bonds may be left out.", "The remaining notes are on the crystal's structure and ground state.", "The gap in r²SCAN is typically 20 to 30% too narrow, by our tests."], "values": {"host_band_gap_eV": 3.16, "stable_charges": [0], "transition_levels": []}, "structure": {"cell": {"a": 4.044, "c": 49.432}, "sites": [["Mg", "3a", 0, 0, 0], ["Mg", "3a", 0, 0, 0.1969], ["Mg", "3a", 0, 0, 0.3988], ["Mg", "3a", 0, 0, 0.7978], ["Hg", "3a", 0, 0, 0.597], ["S", "3a", 0, 0, 0.1472], ["S", "3a", 0, 0, 0.3492], ["S", "3a", 0, 0, 0.5454], ["S", "3a", 0, 0, 0.7482], ["S", "3a", 0, 0, 0.9505]], "relaxed_in": "r²SCAN", "starting_structure": "a calculated one from the Alexandria database"}, "ground_state": {"method": "r²SCAN", "program": "our DFT code", "energy_above_hull_meV_per_atom": 38, "magnetic_order": "none"}, "notes_on_the_results": {"notes": ["Charges from +2 to −2 were calculated, in a supercell of 70 atoms whose images lie 10.7 Å apart. There, at one mean-value k-point, away from Γ, VASP relaxed 19 defect structures with PBEsol, and then, with r²SCAN, the best at each charge that the defect held. A relaxation stops, often at its first step in the second functional, once it is predicted to gain under 4 meV more in the first or 8 meV in the second, and that gain is counted. One that runs out of steps may have up to 50 meV left. The size correction (after Kumagai and Oba) uses a static permittivity of 7.3 to 8.7 by axis. Of three sites it is on the one that is lowest at a charge of 0, by 0.00 and 0.00 eV in PBEsol. Its other charges were started only there, and on another site its levels may differ. Of the four sites that Mg has, only three were calculated.", "VASP then ran DD-RSH-CAM on two of the defect's structures and on the perfect cell, with the atoms held. Those are the states that were stable in r²SCAN or might become so, and the hybrid hasn't tested any other charge. The valence-band top is the perfect cell's highest level, moved by r²SCAN's step from its k-point to the true top, and the gap of 3.2 eV is DD-RSH-CAM's by our DFT code. These values leave out spin–orbit coupling, which narrows the ground state's gap by 0.03 eV. DD-RSH-CAM's share of exact exchange falls from 100% at short range to 22% at long range, which is the inverse of the crystal's electronic permittivity, and is half way between at 0.4 Å.", "The defect is neutral at every Fermi level, with no level found in the gap. No positive state was found to be stable in the gap (though the crossing (+2/0) lies only 0.01 eV inside the valence band). No negative state was found to be stable in the gap.", "Counting from the valence-band top, the study from r²SCAN's energies, in HSE06's gap of 2.3 eV, has no level in the gap.", "At a charge of 0, it has 4 S at 2.59 Å, where Mg had 4 S at 2.46 Å."], "on_the_method": {"known_error": "This sort of defect wasn't checked systematically, but donors' levels deeper than 0.1 eV were 0.4 eV from measured ones on average, and anion vacancies' 0.2 eV."}}, "run_times": {"this_property": ["Our DFT code, r²SCAN DFPT permittivity and Born charges with their ground state (10 atoms, 100 k-points, further k-points of its own for the field's response): 29 s on 16 vCPUs (AMD EPYC).", "Our DFT code, RPA@r²SCAN dielectric matrix at one q-point with its ground state (10 atoms, 4 k-points, 974 empty bands, 150 eV screening cutoff): 12 s on 16 vCPUs (AMD EPYC).", "Our DFT code, DD-RSH-CAM single point (10 atoms, 49 k-points): 32 s on 16 vCPUs (AMD EPYC).", "Our DFT code, r²SCAN single point (10 atoms, 49 k-points): 8 s on 4 vCPUs (AMD EPYC).", "Our DFT code, HSE06 single point (10 atoms, 49 k-points): 19 s on 16 vCPUs (Intel Xeon).", "Our DFT code, r²SCAN single point with band energies (10 atoms, 100 k-points, bands at 4 k-points): 6 s on 4 vCPUs (AMD EPYC).", "Our DFT code, r²SCAN DFPT Γ-point phonons, permittivity and Born charges with their ground state (10 atoms, 100 k-points, further k-points of its own for the field's response): 55 s on 16 vCPUs (AMD EPYC).", "pydefect, finite-size charge corrections, 15 runs: 2 to 4 s each on 4 vCPUs, summing to 38 s.", "Its runs, timed or not, include those on the perfect crystal, and the semilocal search for the defect's structures."]}}